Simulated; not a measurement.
{"formula": "Hg4PaI5", "space_group": "I4/m", "property": "orbital make-up of the electronic states", "method": {"name": "r²SCAN+rVV10, with Löwdin's projections of the states", "program": "our DFT code", "known_error": "In our tests on 61 crystals, our DFT code and VASP agreed within 0.05 eV on a centre and 1 point on a share nine times in ten, but another choice of orbitals often changes a share by 10 to 60% of itself, and typically moves a centre by 0.1 eV, or by 0.3 for an early metal's d and 0.7 for a metal's p."}, "notes": ["Our DFT code projects the states on free atoms' orbitals, made orthogonal by Löwdin's method, and our own script averages over energy, so counts and shares are approximate.", "A shell's centre is the mean energy of the middle 80% of its filled states, over all its element's atoms, and its marks are the means around their 10% and 90% points. Its count includes its share of the bonds, so a formally empty shell has one too.", "In reality the 5f states of Pa are much changed by spin–orbit coupling and by correlation, which are left out, so their figures are only a rough guide.", "The shares of the highest filled and the lowest empty state are means over any states that are degenerate with them. Those within 0.3 eV can differ, since a flatter band nearby can outweigh that state.", "The d shell of Pa is wide enough to take in part of the neighbours' states, so its weight in the filled states can be too high.", "These states are calculated without spin–orbit coupling, which would split Hg 5d and I 5p.", "The remaining notes are on the crystal's structure and ground state.", "Few compounds of Pa have been made, so a missing competing phase is likelier than usual.", "Where empty 5f levels set the gap, that in r²SCAN+rVV10 can be far narrower than a hybrid functional's, and we haven't tested it against measurement.", "With spin–orbit coupling a gap in r²SCAN+rVV10 is usually too narrow, so it needn't be nearer the real one than the gap without."], "caution": "Some of these results are doubtful; see the notes after them.", "values": {"filled_shells": {"Hg 5d": {"electrons_per_atom": 10.0, "centre_eV": -4.94, "lower_mark_eV": -5.3, "upper_mark_eV": -4.6}, "Pa 6d": {"electrons_per_atom": 2.8, "centre_eV": null, "lower_mark_eV": null, "upper_mark_eV": -1.8}, "Pa 5f": {"electrons_per_atom": 1.7, "centre_eV": -1.77, "lower_mark_eV": -2.9, "upper_mark_eV": -0.4}, "I 5p": {"electrons_per_atom": 5.1, "centre_eV": -2.52, "lower_mark_eV": -3.9, "upper_mark_eV": -1.3}}, "shares_within_0.3_eV_of_the_valence_band_top_percent": {"I 5p": 17, "Pa 5f": 6, "Pa 6d": 2, "Hg 5d": 1, "the rest": 74}, "shares_within_0.3_eV_of_the_conduction_band_bottom_percent": {"Pa 5f": 92, "I 5p": 5, "Pa 6d": 1, "the rest": 2}, "shares_of_the_highest_filled_state_percent": {"I 5p": 17, "Pa 5f": 13, "Hg 5d": 1, "the rest": 69}, "shares_of_the_lowest_empty_state_percent": {"Pa 5f": 96, "I 5p": 3, "the rest": 1}}, "structure": {"cell": {"a": 11.486, "c": 6.068}, "sites": [["Hg", "8h", 0.1276, 0.4583, 0], ["Pa", "2a", 0, 0, 0], ["I", "2b", 0, 0, 0.5], ["I", "8h", 0.1393, 0.7905, 0]], "relaxed_in": "r²SCAN+rVV10", "starting_structure": "a calculated one from the Alexandria database"}, "ground_state": {"method": "r²SCAN+rVV10", "program": "our DFT code", "energy_above_hull_meV_per_atom": 131, "magnetic_order": "none"}, "notes_on_the_results": {"notes": ["Part of Pa 6d lies far down, among the s bands, which pull its lower mark down to −12.7 eV, and can pull its centre too, which comes out at −4.35 eV, so neither is given as a value.", "Energies are from the valence-band top, and states are counted down to −12 eV, or −17 for Hg 5d, Pa 6d and I 5p. A shell may have gaps between its marks, so its centre is a mean and needn't be a level. Weight in a distant band can pull a mark far out, and the centre too.", "The rest of the states lies in shells that aren't named, such as most elements' outer s, or in no orbital, as between the atoms. At the valence-band top it is so large that the named shells are a poor description. Most metals' empty p shells aren't projected on, so their neighbours' counts and shares take in part of that weight.", "The remaining notes are on the crystal's structure and ground state.", "The crystal's relaxation moved far from the starting structure."]}, "run_times": {"this_property": ["Our DFT code, r²SCAN+rVV10 single point with density of states (10 atoms, 6×6×6 k-mesh, 11×11×11 k-mesh for the density of states): 73 s on 16 vCPUs (Intel Xeon)."]}}